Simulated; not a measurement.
{"formula": "K3VO3S", "space_group": "P2_1/m", "property": "point defect", "of": {"defect": "S on O's site", "site": ["O", "2e", 0.6891, 0.25, 0.5157]}, "method": {"name": "HSE06 supercell at one k-point, with the atoms held where r²SCAN left them after a search in PBEsol, and corrected for its size", "program": "VASP 6.6.1, with our DFT code for the band gap and the permittivities, and pydefect 0.10.1 for the correction", "known_error": "This sort of defect wasn't checked systematically, but donors' levels deeper than 0.1 eV were 0.3 eV from measured ones on average, and anion vacancies' 0.5 eV; it binds localised holes less deeply than our study in r²SCAN, by up to 2 eV in the widest gaps."}, "notes": ["An electron that might trap itself beside it wasn't sought.", "The remaining notes are on the crystal's structure and ground state.", "In a chromate or an alkali metal's vanadate, the gap in r²SCAN can be too wide, as four were by 15 to 23% in our tests."], "caution": "Some of these results are doubtful; see the notes after them.", "structure": {"cell": {"a": 6.595, "b": 5.872, "c": 8.77, "beta": 103.12}, "sites": [["K", "2e", 0.1865, 0.25, 0.0313], ["K", "2e", 0.2551, 0.25, 0.4996], ["K", "2e", 0.7194, 0.25, 0.223], ["V", "2e", 0.8019, 0.25, 0.709], ["O", "2e", 0.6891, 0.25, 0.5157], ["O", "4f", 0.0485, 0.5161, 0.2425], ["S", "2e", 0.5556, 0.25, 0.8475]], "relaxed_in": "r²SCAN", "starting_structure": "a calculated one from the Materials Project"}, "values": {"stable_charges": null, "transition_levels": null}, "ground_state": {"method": "r²SCAN", "program": "our DFT code", "energy_above_hull_meV_per_atom": 0, "magnetic_order": "none"}, "notes_on_the_results": {"notes": ["Charges from +2 to −2 were calculated, in a supercell of 64 atoms whose images lie 11.3 Å apart. There, at one mean-value k-point, away from Γ, VASP relaxed 17 defect structures with PBEsol, and then, with r²SCAN, the best at each charge that the defect held. A relaxation stops, often at its first step in the second functional, once it is predicted to gain under 4 meV more in the first or 8 meV in the second, and that gain is counted. One that runs out of steps may have up to 50 meV left. The size correction (after Kumagai and Oba) uses a static permittivity of 5.9 to 7.6 by axis. Of two sites it is on the one that is lowest at a charge of 0, by 0.09 eV in PBEsol. Its other charges were started only there, and on another site its levels may differ.", "VASP then ran HSE06 on four of the defect's structures and on the perfect cell, with the atoms held. Those are the states that were stable in r²SCAN or might become so, and the hybrid hasn't tested any other charge. The valence-band top is the perfect cell's highest level, moved by r²SCAN's step from its k-point to the true top, and the gap of 4.3 eV is HSE06's by our DFT code.", "Its levels in HSE06 aren't settled, since the study in r²SCAN, with self-interaction taken out, traps a hole on it, and the hybrid binds it less than that study does, and by under 0.6 eV if at all, on a structure from that study.", "Counting from the valence-band top, the study from r²SCAN's energies, in the same gap, has (+2/+1) unsettled at 0.11 eV; (+1/0) at 0.80 eV; (0/−1) at 3.72 eV. That study's energy at a charge of +1 isn't plain r²SCAN's, whose self-interaction tends to spread a carrier. The trapped hole's energy is taken from its orbital, as calculated in the same structure without that carrier. Not all of that study's levels are settled.", "These further numbers aren't settled. By HSE06's own states, at +2, +1, 0 and −1, the metastable (+1/0) lies 0.09 eV above the valence-band top, (+2/0) lies 0.60 eV above the valence-band top and (0/−1) lies 0.84 eV below the conduction-band bottom."]}, "run_times": {"this_property": ["Our DFT code, r²SCAN single point (16 atoms, 36 k-points): 10 s on 4 vCPUs (Intel Xeon).", "Our DFT code, HSE06 single point with band energies (16 atoms, 18 k-points, bands at 3 k-points): 74 s on 16 vCPUs (AMD EPYC).", "Our DFT code, r²SCAN single point with band energies (16 atoms, 75 k-points, bands at 4 k-points): 15 s on 4 vCPUs (Intel Xeon).", "Our DFT code, r²SCAN DFPT Γ-point phonons, permittivity and Born charges with their ground state (16 atoms, 36 k-points, further k-points of its own for the field's response): 24 s on 16 vCPUs (AMD EPYC).", "pydefect, finite-size charge corrections, 25 runs: 2 to 4 s each on 4 vCPUs, summing to 65 s.", "Its runs, timed or not, include those on the perfect crystal, and the semilocal search for the defect's structures."]}}